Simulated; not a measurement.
{"series": "Grain boundaries in Al (fcc): symmetric tilt about [-111]", "what_changes": "the tilt angle, which is 0° on (110)", "about": "These values are gathered from the members' own records, and the series may have further members that aren't given here. A pair of members is compared in the methods that have both. The methods disagree on it if two put it in opposite orders, each by more than any stated margin, and it's otherwise too close to tell if one is within that margin. Signs are counted likewise. A percentage is null where the mean size is within the margin. Agreement between methods doesn't show that they're right.", "quantities": [{"quantity": "the boundary's energy, in J/m²", "methods_and_checks": ["DFT at 0 K in the DFT code, on the lowest form that a search with potentials found, but for any that was set aside. r²SCAN relaxed it, and PBEsol and RPBE are single points, scaled to their own bulk volumes. The parted faces keep the boundary's repeat, with no larger reconstruction, and may keep part of the boundary. This sort missed its lab check, of clean boundaries in metals. The median of three of our higher-energy boundaries stood for a polycrystal. The energies were measured hot, and ours are at 0 K. Works of separation are unchecked."], "members": [{"member": "11.6°, Σ73 (981)[-111] symmetric tilt boundary", "note": "Few or none of the search's random starts led straight to this form, so a lower one may well exist. A lower candidate was set aside, since its grains had distorted to their middles or its relaxation hadn't ended. With all its atoms free, the cleaved cell's thin grains or its second boundary changed, and r²SCAN's work of separation was 1.41 J/m². So the half of it around that boundary was held, which can leave the work a few per cent high. The grains are distorted even in their middles (an atom's neighbours lie up to 0.18 Å from their places), so the two boundaries interact. ", "r²SCAN": 0.439, "PBEsol": 0.357, "RPBE": 0.318}, {"member": "13.2°, Σ57 (871)[-111] symmetric tilt boundary", "note": "With all its atoms free, the cleaved cell's thin grains or its second boundary changed, and r²SCAN's work of separation was 1.47 J/m². So the half of it around that boundary was held, which can leave the work a few per cent high. The grains are distorted even in their middles (an atom's neighbours lie up to 0.18 Å from their places), so the two boundaries interact. ", "r²SCAN": 0.471, "PBEsol": 0.388, "RPBE": 0.346}, {"member": "15.2°, Σ43 (761)[-111] symmetric tilt boundary", "note": "With all its atoms free, the cleaved cell's thin grains or its second boundary changed, and r²SCAN's work of separation was 1.40 J/m². So the half of it around that boundary was held, which can leave the work a few per cent high.", "r²SCAN": 0.514, "PBEsol": 0.423, "RPBE": 0.375}, {"member": "17.9°, Σ31 (651)[-111] symmetric tilt boundary", "r²SCAN": 0.545, "PBEsol": 0.449, "RPBE": 0.398}, {"member": "21.8°, Σ21 (541)[-111] symmetric tilt boundary", "note": "With all its atoms free, the cleaved cell's thin grains or its second boundary changed, and r²SCAN's work of separation was 1.66 J/m². So the half of it around that boundary was held, which can leave the work a few per cent high.", "r²SCAN": 0.603, "PBEsol": 0.503, "RPBE": 0.446}, {"member": "24.4°, Σ67 (972)[-111] symmetric tilt boundary", "r²SCAN": 0.627, "PBEsol": 0.526, "RPBE": 0.466}, {"member": "27.8°, Σ13 (431)[-111] symmetric tilt boundary", "r²SCAN": 0.638, "PBEsol": 0.532, "RPBE": 0.471}, {"member": "32.2°, Σ39 (752)[-111] symmetric tilt boundary", "note": "With all its atoms free, the cleaved cell's thin grains or its second boundary changed, and r²SCAN's work of separation was 1.56 J/m². So the half of it around that boundary was held, which can leave the work a few per cent high.", "r²SCAN": 0.665, "PBEsol": 0.552, "RPBE": 0.486}, {"member": "38.2°, Σ7 (321)[-111] symmetric tilt boundary", "r²SCAN": 0.642, "PBEsol": 0.542, "RPBE": 0.476}, {"member": "43.6°, Σ49 (853)[-111] symmetric tilt boundary", "r²SCAN": 0.674, "PBEsol": 0.572, "RPBE": 0.505}, {"member": "46.8°, Σ19 (532)[-111] symmetric tilt boundary", "r²SCAN": 0.654, "PBEsol": 0.559, "RPBE": 0.493}, {"member": "50.6°, Σ37 (743)[-111] symmetric tilt boundary", "r²SCAN": 0.642, "PBEsol": 0.545, "RPBE": 0.479}, {"member": "52.7°, Σ61 (954)[-111] symmetric tilt boundary", "r²SCAN": 0.625, "PBEsol": 0.53, "RPBE": 0.466}, {"member": "60.0°, Σ3 (112)[1-10] symmetric tilt boundary", "r²SCAN": 0.508, "PBEsol": 0.426, "RPBE": 0.376}], "agreement": {"margin": 0.02, "all methods": {"on_each_member's_sign": {"agree": 14, "disagree": 0}, "on_each_pair's_order": {"agree": 67, "disagree": 0, "too_close_to_tell": 24}}, "PBEsol against r²SCAN": {"on_each_member's_sign": {"agree": 14, "disagree": 0}, "on_each_pair's_order": {"agree": 71, "disagree": 0, "too_close_to_tell": 20}, "mean_difference": -0.0959, "mean_absolute_difference_as_percent_of_the_mean_size": 16.3, "mean_absolute_difference_in_changes_between_members_as_percent_of_their_mean_size": 11.9}, "RPBE against r²SCAN": {"on_each_member's_sign": {"agree": 14, "disagree": 0}, "on_each_pair's_order": {"agree": 67, "disagree": 0, "too_close_to_tell": 24}, "mean_difference": -0.153, "mean_absolute_difference_as_percent_of_the_mean_size": 26.0, "mean_absolute_difference_in_changes_between_members_as_percent_of_their_mean_size": 23.0}}}, {"quantity": "the work of separation, in J/m²", "methods_and_checks": ["DFT at 0 K in the DFT code, on the lowest form that a search with potentials found, but for any that was set aside. r²SCAN relaxed it, and PBEsol and RPBE are single points, scaled to their own bulk volumes. The parted faces keep the boundary's repeat, with no larger reconstruction, and may keep part of the boundary. This sort missed its lab check, of clean boundaries in metals. The median of three of our higher-energy boundaries stood for a polycrystal. The energies were measured hot, and ours are at 0 K. Works of separation are unchecked."], "members": [{"member": "11.6°, Σ73 (981)[-111] symmetric tilt boundary", "note": "Few or none of the search's random starts led straight to this form, so a lower one may well exist. A lower candidate was set aside, since its grains had distorted to their middles or its relaxation hadn't ended. With all its atoms free, the cleaved cell's thin grains or its second boundary changed, and r²SCAN's work of separation was 1.41 J/m². So the half of it around that boundary was held, which can leave the work a few per cent high. The grains are distorted even in their middles (an atom's neighbours lie up to 0.18 Å from their places), so the two boundaries interact. ", "r²SCAN": 1.81, "PBEsol": 1.98, "RPBE": 1.52}, {"member": "13.2°, Σ57 (871)[-111] symmetric tilt boundary", "note": "With all its atoms free, the cleaved cell's thin grains or its second boundary changed, and r²SCAN's work of separation was 1.47 J/m². So the half of it around that boundary was held, which can leave the work a few per cent high. The grains are distorted even in their middles (an atom's neighbours lie up to 0.18 Å from their places), so the two boundaries interact. ", "r²SCAN": 1.8, "PBEsol": 1.97, "RPBE": 1.51}, {"member": "15.2°, Σ43 (761)[-111] symmetric tilt boundary", "note": "With all its atoms free, the cleaved cell's thin grains or its second boundary changed, and r²SCAN's work of separation was 1.40 J/m². So the half of it around that boundary was held, which can leave the work a few per cent high.", "r²SCAN": 1.75, "PBEsol": 1.92, "RPBE": 1.46}, {"member": "17.9°, Σ31 (651)[-111] symmetric tilt boundary", "r²SCAN": 1.69, "PBEsol": 1.87, "RPBE": 1.41}, {"member": "21.8°, Σ21 (541)[-111] symmetric tilt boundary", "note": "With all its atoms free, the cleaved cell's thin grains or its second boundary changed, and r²SCAN's work of separation was 1.66 J/m². So the half of it around that boundary was held, which can leave the work a few per cent high.", "r²SCAN": 1.65, "PBEsol": 1.84, "RPBE": 1.38}, {"member": "24.4°, Σ67 (972)[-111] symmetric tilt boundary", "r²SCAN": 1.61, "PBEsol": 1.8, "RPBE": 1.34}, {"member": "27.8°, Σ13 (431)[-111] symmetric tilt boundary", "r²SCAN": 1.6, "PBEsol": 1.79, "RPBE": 1.34}, {"member": "32.2°, Σ39 (752)[-111] symmetric tilt boundary", "note": "With all its atoms free, the cleaved cell's thin grains or its second boundary changed, and r²SCAN's work of separation was 1.56 J/m². So the half of it around that boundary was held, which can leave the work a few per cent high.", "r²SCAN": 1.56, "PBEsol": 1.76, "RPBE": 1.31}, {"member": "38.2°, Σ7 (321)[-111] symmetric tilt boundary", "r²SCAN": 1.57, "PBEsol": 1.75, "RPBE": 1.3}, {"member": "43.6°, Σ49 (853)[-111] symmetric tilt boundary", "r²SCAN": 1.54, "PBEsol": 1.72, "RPBE": 1.27}, {"member": "46.8°, Σ19 (532)[-111] symmetric tilt boundary", "r²SCAN": 1.55, "PBEsol": 1.72, "RPBE": 1.28}, {"member": "50.6°, Σ37 (743)[-111] symmetric tilt boundary", "r²SCAN": 1.55, "PBEsol": 1.72, "RPBE": 1.28}, {"member": "52.7°, Σ61 (954)[-111] symmetric tilt boundary", "r²SCAN": 1.54, "PBEsol": 1.71, "RPBE": 1.27}, {"member": "60.0°, Σ3 (112)[1-10] symmetric tilt boundary", "r²SCAN": 1.65, "PBEsol": 1.8, "RPBE": 1.36}], "agreement": {"margin": 0.04, "all methods": {"on_each_member's_sign": {"agree": 14, "disagree": 0}, "on_each_pair's_order": {"agree": 62, "disagree": 0, "too_close_to_tell": 29}}, "PBEsol against r²SCAN": {"on_each_member's_sign": {"agree": 14, "disagree": 0}, "on_each_pair's_order": {"agree": 63, "disagree": 0, "too_close_to_tell": 28}, "mean_difference": 0.177, "mean_absolute_difference_as_percent_of_the_mean_size": 10.8, "mean_absolute_difference_in_changes_between_members_as_percent_of_their_mean_size": 13.0}, "RPBE against r²SCAN": {"on_each_member's_sign": {"agree": 14, "disagree": 0}, "on_each_pair's_order": {"agree": 63, "disagree": 0, "too_close_to_tell": 28}, "mean_difference": -0.274, "mean_absolute_difference_as_percent_of_the_mean_size": 16.8, "mean_absolute_difference_in_changes_between_members_as_percent_of_their_mean_size": 12.4}}}, {"quantity": "the excess volume, in Å³/Å²", "methods_and_checks": ["DFT at 0 K in the DFT code, on the lowest form that a search with potentials found, but for any that was set aside. r²SCAN relaxed it, and PBEsol and RPBE are single points, scaled to their own bulk volumes. The parted faces keep the boundary's repeat, with no larger reconstruction, and may keep part of the boundary. This sort missed its lab check, of clean boundaries in metals. The median of three of our higher-energy boundaries stood for a polycrystal. The energies were measured hot, and ours are at 0 K. Works of separation are unchecked."], "members": [{"member": "11.6°, Σ73 (981)[-111] symmetric tilt boundary", "note": "Few or none of the search's random starts led straight to this form, so a lower one may well exist. A lower candidate was set aside, since its grains had distorted to their middles or its relaxation hadn't ended. With all its atoms free, the cleaved cell's thin grains or its second boundary changed, and r²SCAN's work of separation was 1.41 J/m². So the half of it around that boundary was held, which can leave the work a few per cent high. The grains are distorted even in their middles (an atom's neighbours lie up to 0.18 Å from their places), so the two boundaries interact. ", "r²SCAN": 0.24}, {"member": "13.2°, Σ57 (871)[-111] symmetric tilt boundary", "note": "With all its atoms free, the cleaved cell's thin grains or its second boundary changed, and r²SCAN's work of separation was 1.47 J/m². So the half of it around that boundary was held, which can leave the work a few per cent high. The grains are distorted even in their middles (an atom's neighbours lie up to 0.18 Å from their places), so the two boundaries interact. ", "r²SCAN": 0.26}, {"member": "15.2°, Σ43 (761)[-111] symmetric tilt boundary", "note": "With all its atoms free, the cleaved cell's thin grains or its second boundary changed, and r²SCAN's work of separation was 1.40 J/m². So the half of it around that boundary was held, which can leave the work a few per cent high.", "r²SCAN": 0.32}, {"member": "17.9°, Σ31 (651)[-111] symmetric tilt boundary", "r²SCAN": 0.33}, {"member": "21.8°, Σ21 (541)[-111] symmetric tilt boundary", "note": "With all its atoms free, the cleaved cell's thin grains or its second boundary changed, and r²SCAN's work of separation was 1.66 J/m². So the half of it around that boundary was held, which can leave the work a few per cent high.", "r²SCAN": 0.4}, {"member": "24.4°, Σ67 (972)[-111] symmetric tilt boundary", "r²SCAN": 0.42}, {"member": "27.8°, Σ13 (431)[-111] symmetric tilt boundary", "r²SCAN": 0.44}, {"member": "32.2°, Σ39 (752)[-111] symmetric tilt boundary", "note": "With all its atoms free, the cleaved cell's thin grains or its second boundary changed, and r²SCAN's work of separation was 1.56 J/m². So the half of it around that boundary was held, which can leave the work a few per cent high.", "r²SCAN": 0.42}, {"member": "38.2°, Σ7 (321)[-111] symmetric tilt boundary", "r²SCAN": 0.44}, {"member": "43.6°, Σ49 (853)[-111] symmetric tilt boundary", "r²SCAN": 0.42}, {"member": "46.8°, Σ19 (532)[-111] symmetric tilt boundary", "r²SCAN": 0.45}, {"member": "50.6°, Σ37 (743)[-111] symmetric tilt boundary", "r²SCAN": 0.41}, {"member": "52.7°, Σ61 (954)[-111] symmetric tilt boundary", "r²SCAN": 0.41}, {"member": "60.0°, Σ3 (112)[1-10] symmetric tilt boundary", "r²SCAN": 0.34}]}]}